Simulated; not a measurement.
{"material": "amorphous SiO₂/largely crystalline HfO₂ with an oxide layer of 50% B and 50% P", "family": "dipole layers between amorphous silica and largely crystalline hafnia", "design": {"dopant": "P", "codopant": "B", "share": 50}, "added_cations_1e14_per_cm2": {"B": 3.63, "P": 3.63}, "method": "Learned potentials made this structure. NEP89 quenched the two films, and PET-MAD relaxed them, and then, with every mass set to 25 u, melted the middle of the stack at 5000 K, held it at 3200 K for 4.5 ps, cooled it to 1400 K in 9 ps and then to 100 K, and relaxed it. r²SCAN at 500 eV (PAW, Γ point, dipole correction) then relaxed it for up to 12 steps, towards 0.12 eV/Å. Atoms tagged 0 stayed where the potentials put them, and those tagged 2 moved as one body. The undoped stacks' and crystalline oxides' values were calculated beforehand in the DFT code, with the same PAW files. A threshold shift is the vacuum step of a blank, which is the same stack with a layer of HfO₂, less this stack's. In trials with P alone, no chain of bonds joined the silica to the hafnia in 3 of 16 cells. The shift of such a cell is that of two separate faces with the oxide between them, and not of a bonded gate stack.", "check_against_measurements": "This method missed its check: for six elements, differences between mean shifts were 0.32 V off, where 0.25 was allowed and predicting no change gives 0.44. That supports a large change's direction, and not its size. The other quantities are unchecked. No measured shift was compared for B. No measured shift was compared for P.", "limits": "There is no silicon channel, gate metal or fixed charge, and the layer was put at the interface by hand. The potentials have no explicit long-range electrostatics. PET-MAD's energies favour large dipoles more than r²SCAN's do, so it probably exaggerates differences between layers. The slab's free faces can set its gap. The melt's height is fixed by an assumed volume for each oxide, which the added thickness mostly repeats.", "note": "This is one small glass. Its step scatters from glass to glass by 0.6 to 1.2 V, depending on the layer, so only the mean of many is a prediction. A state's shares are as the DFT code divides it among the atoms, and another division would give other shares.", "zero_of_the_shifts": "The blank only adds HfO₂ to HfO₂, which should shift nothing, yet its vacuum step lies 0.26 ± 0.05 V from that of the stack with no layer, for an unknown cause. So the zero of these shifts is unsure by about that much, and those from the blank were mostly more negative than the measured ones.", "threshold_shift_of_all_cells_V": {"mean": -0.343, "standard_error": 0.113, "cells": 126, "mean_from_the_stack_with_no_layer": -0.078}, "r2SCAN": {"vacuum_step_hafnia_less_silica_eV": -1.121, "slab_gap_eV": 4.181, "highest_filled_state_shares": {"Si": 0.0, "O": 0.94, "Hf": 0.06, "P": 0.0, "B": 0.0}, "lowest_empty_state_shares": {"Si": 0.0, "O": 0.4, "Hf": 0.6, "P": 0.0, "B": 0.0}, "threshold_shift_V": -0.792, "largest_force_left_eV_per_angstrom": 0.111, "dopants": {"B": {"effective_coordination_number": 2.9, "oxygen_bond_angstrom": 1.37, "share_of_its_oxygens_on_Si": 0.09, "share_of_its_oxygens_on_Hf": 0.73}, "P": {"effective_coordination_number": 3.89, "oxygen_bond_angstrom": 1.535, "share_of_its_oxygens_on_Si": 0.29, "share_of_its_oxygens_on_Hf": 0.36}}, "Si_O_Si_bridges": 45, "oxygens_on_one_Si": 6, "O_O_bonds": 0}, "structure_from_the_learned_potentials": {"cell_angstrom": [10.5, 10.5, 29.0], "elements": "Si Si O O O O Si Si O Si Si Si O O Si O O O O O Si Si Si O Si Si O O Si Si O Si O O O O O Si Si O O O O O O O O O O O Si O Si O O O Si O O O Si O O O O O O O O Si Si O O O O O O O O Hf Hf O Hf Hf O O Hf O O Hf Hf O O O Hf O O O O O O O Hf O O Hf Hf Hf Hf O O Hf Hf O O O Hf Hf O O O O O O Hf O O Hf Hf O O O O Hf O O Hf O O O Hf O Hf O P O B P O O O O O O O P B O O B O O O O B O O P", "tags": "010100010111011111010101011000001110111100011011101101011010000110011010122222112222222112211212121211111112222112212221112122121212211111221111111111111111111111111111", "positions_angstrom": [[0.085, 1.847, 6.078], [1.082, 8.177, 9.112], [5.733, 1.923, 8.74], [10.086, 0.172, 11.142], [9.48, 2.924, 5.447], [9.494, 8.159, 6.018], [8.336, 3.964, 6.073], [1.178, 10.317, 11.369], [6.788, 7.422, 5.788], [2.544, 2.496, 10.884], [6.969, 1.648, 9.789], [4.762, 8.939, 13.782], [6.843, 3.628, 5.499], [3.245, 6.181, 11.269], [4.504, 7.207, 11.132], [2.862, 3.587, 12.054], [5.893, 6.449, 11.395], [1.0, 2.657, 10.489], [8.656, 5.58, 5.969], [7.976, 7.106, 13.022], [0.212, 9.227, 6.369], [10.427, 3.749, 10.995], [4.4, 2.756, 8.345], [9.396, 3.11, 12.087], [8.275, 7.118, 6.45], [8.783, 7.326, 9.58], [1.515, 9.057, 10.411], [4.267, 8.167, 5.006], [3.259, 9.254, 5.757], [3.869, 7.798, 8.125], [1.657, 8.867, 5.645], [5.261, 3.991, 5.76], [7.265, 1.982, 13.305], [8.266, 6.136, 10.553], [1.092, 8.278, 14.838], [4.216, 2.88, 5.135], [4.446, 8.366, 12.301], [7.253, 0.449, 13.904], [7.361, 6.06, 11.897], [3.567, 2.963, 9.709], [1.594, 2.156, 5.529], [10.28, 0.24, 5.882], [2.362, 7.375, 8.553], [4.59, 7.841, 9.61], [1.497, 0.321, 15.214], [8.092, 7.309, 8.07], [8.396, 1.519, 9.023], [2.438, 0.888, 11.232], [6.99, 2.884, 10.83], [3.715, 9.208, 7.327], [7.759, 3.109, 12.252], [8.522, 8.684, 10.452], [5.203, 6.975, 5.686], [7.402, 4.631, 12.63], [8.313, 3.641, 7.654], [8.266, 10.112, 12.91], [8.528, 10.077, 11.293], [0.012, 2.103, 7.679], [10.387, 7.14, 9.423], [4.516, 6.73, 7.125], [3.172, 1.799, 5.806], [5.078, 5.465, 5.06], [3.427, 1.845, 7.417], [0.773, 5.043, 11.458], [9.627, 3.905, 9.619], [3.462, 0.288, 5.249], [4.916, 3.97, 7.372], [5.798, 10.176, 13.798], [7.158, 0.308, 10.708], [9.313, 2.744, 8.548], [2.295, 5.14, 12.106], [0.502, 9.185, 7.987], [8.517, 2.422, 16.82], [4.31, 4.262, 22.181], [1.833, 2.506, 23.938], [4.642, 6.011, 23.992], [9.892, 2.504, 23.993], [1.834, 6.009, 23.939], [5.288, 0.691, 18.281], [9.577, 6.238, 18.793], [3.2, 9.508, 22.465], [7.082, 9.51, 23.937], [5.787, 7.757, 23.567], [0.536, 4.254, 23.568], [4.31, 0.759, 22.182], [1.782, 7.759, 21.98], [0.535, 7.755, 23.567], [0.394, 5.946, 20.26], [8.085, 9.582, 20.155], [0.538, 0.754, 23.568], [8.45, 9.507, 22.465], [0.476, 2.601, 20.159], [5.499, 9.603, 20.296], [9.562, 0.756, 22.18], [4.13, 2.38, 18.502], [7.032, 7.755, 21.98], [8.38, 8.395, 15.182], [1.833, 9.506, 23.938], [10.323, 0.48, 19.181], [7.084, 6.01, 23.94], [4.626, 4.571, 18.611], [2.701, 9.471, 20.321], [6.411, 4.572, 20.016], [0.74, 1.912, 16.863], [2.831, 0.715, 18.351], [1.738, 7.546, 19.961], [1.51, 4.274, 19.807], [3.199, 6.011, 22.466], [5.785, 0.757, 23.568], [4.642, 9.507, 23.992], [7.08, 2.506, 23.937], [4.192, 9.521, 18.732], [9.243, 9.446, 18.3], [9.893, 6.005, 23.99], [1.782, 4.258, 21.982], [5.634, 2.579, 19.906], [8.449, 2.504, 22.466], [8.45, 6.006, 22.465], [4.64, 2.511, 23.994], [8.187, 7.668, 18.244], [2.981, 2.558, 20.286], [10.474, 8.2, 19.278], [9.56, 4.253, 22.182], [8.171, 2.378, 20.164], [3.2, 2.51, 22.465], [7.032, 0.757, 21.981], [7.866, 0.529, 17.945], [5.785, 4.259, 23.569], [9.471, 2.357, 18.659], [7.03, 4.259, 21.982], [6.948, 4.715, 17.955], [1.782, 0.76, 21.98], [9.561, 7.756, 22.178], [6.673, 7.842, 19.754], [9.606, 6.186, 14.773], [2.847, 5.897, 20.309], [6.712, 0.763, 19.813], [2.77, 6.742, 16.142], [4.311, 7.759, 22.179], [9.892, 9.505, 23.992], [1.613, 0.898, 19.925], [5.603, 6.257, 20.333], [1.127, 5.993, 15.244], [5.464, 8.155, 18.218], [1.76, 9.516, 14.377], [5.294, 7.796, 14.863], [1.41, 3.187, 16.814], [8.37, 7.07, 14.566], [10.286, 10.209, 16.73], [7.569, 0.596, 15.496], [0.875, 6.567, 17.454], [5.012, 5.451, 13.928], [8.15, 5.888, 20.233], [5.195, 5.781, 16.451], [10.108, 4.28, 18.481], [5.601, 6.261, 14.98], [7.944, 1.229, 16.654], [2.657, 8.047, 18.166], [1.309, 9.848, 12.936], [0.642, 0.63, 16.294], [7.171, 6.156, 15.165], [2.228, 3.444, 17.925], [5.203, 3.188, 16.747], [1.185, 4.072, 15.852], [2.154, 7.141, 17.249], [3.324, 9.464, 14.395], [2.059, 5.68, 13.58], [5.535, 4.547, 17.352]]}, "structure_after_r2SCAN": {"cell_angstrom": [10.5, 10.5, 29.0], "elements": "Si Si O O O O Si Si O Si Si Si O O Si O O O O O Si Si Si O Si Si O O Si Si O Si O O O O O Si Si O O O O O O O O O O O Si O Si O O O Si O O O Si O O O O O O O O Si Si O O O O O O O O Hf Hf O Hf Hf O O Hf O O Hf Hf O O O Hf O O O O O O O Hf O O Hf Hf Hf Hf O O Hf Hf O O O Hf Hf O O O O O O Hf O O Hf Hf O O O O Hf O O Hf O O O Hf O Hf O P O B P O O O O O O O P B O O B O O O O B O O P", "tags": "010100010111011111010101011000001110111100011011101101011010000110011010122222112222222112211212121211111112222112212221112122121212211111221111111111111111111111111111", "positions_angstrom": [[0.085, 1.847, 6.078], [1.084, 8.174, 9.099], [5.733, 1.923, 8.74], [10.066, 0.195, 11.068], [9.48, 2.924, 5.447], [9.494, 8.159, 6.018], [8.336, 3.964, 6.073], [1.146, 10.321, 11.323], [6.788, 7.422, 5.788], [2.544, 2.477, 10.882], [6.976, 1.661, 9.754], [4.673, 8.974, 13.63], [6.843, 3.628, 5.499], [3.284, 6.098, 11.113], [4.499, 7.177, 11.048], [2.842, 3.568, 12.058], [5.918, 6.472, 11.264], [1.004, 2.64, 10.47], [8.656, 5.58, 5.969], [7.914, 7.191, 12.932], [0.212, 9.227, 6.369], [10.441, 3.743, 10.968], [4.4, 2.756, 8.345], [9.403, 3.129, 12.066], [8.275, 7.118, 6.45], [8.801, 7.328, 9.556], [1.514, 9.058, 10.39], [4.267, 8.167, 5.006], [3.259, 9.254, 5.757], [3.869, 7.798, 8.125], [1.657, 8.867, 5.645], [5.261, 3.991, 5.76], [7.204, 2.017, 13.185], [8.313, 6.132, 10.528], [1.057, 8.304, 14.828], [4.216, 2.88, 5.135], [4.34, 8.327, 12.198], [7.142, 0.473, 13.727], [7.356, 6.088, 11.828], [3.569, 2.953, 9.713], [1.594, 2.156, 5.529], [10.28, 0.24, 5.882], [2.362, 7.375, 8.553], [4.606, 7.876, 9.572], [1.432, 0.353, 15.105], [8.092, 7.309, 8.07], [8.404, 1.508, 8.997], [2.423, 0.874, 11.244], [7.034, 2.933, 10.749], [3.715, 9.208, 7.327], [7.765, 3.153, 12.186], [8.517, 8.696, 10.395], [5.203, 6.975, 5.686], [7.413, 4.671, 12.58], [8.313, 3.641, 7.654], [8.234, 10.133, 12.832], [8.517, 10.089, 11.222], [0.012, 2.103, 7.679], [10.4, 7.131, 9.407], [4.516, 6.73, 7.125], [3.172, 1.799, 5.806], [5.078, 5.465, 5.06], [3.427, 1.845, 7.417], [0.796, 5.04, 11.391], [9.638, 3.908, 9.602], [3.462, 0.288, 5.249], [4.916, 3.97, 7.372], [5.692, 10.216, 13.541], [7.137, 0.32, 10.663], [9.313, 2.744, 8.548], [2.322, 5.136, 12.018], [0.502, 9.185, 7.987], [8.304, 2.517, 16.483], [4.042, 4.315, 21.847], [1.565, 2.56, 23.605], [4.374, 6.065, 23.658], [9.624, 2.558, 23.659], [1.565, 6.062, 23.605], [5.068, 0.744, 17.967], [9.319, 6.265, 18.502], [2.931, 9.562, 22.132], [6.814, 9.563, 23.603], [5.519, 7.811, 23.233], [0.268, 4.307, 23.234], [4.042, 0.813, 21.848], [1.514, 7.812, 21.646], [0.267, 7.808, 23.233], [0.109, 6.012, 19.988], [7.837, 9.622, 19.815], [0.27, 0.808, 23.234], [8.182, 9.561, 22.131], [0.229, 2.653, 19.806], [5.245, 9.646, 19.997], [9.294, 0.809, 21.847], [3.882, 2.416, 18.195], [6.764, 7.808, 21.646], [8.332, 8.433, 15.125], [1.565, 9.56, 23.605], [10.072, 0.496, 18.875], [6.816, 6.063, 23.606], [4.415, 4.588, 18.282], [2.43, 9.529, 19.999], [6.154, 4.601, 19.708], [0.502, 1.974, 16.603], [2.592, 0.767, 18.029], [1.468, 7.597, 19.618], [1.243, 4.356, 19.47], [2.93, 6.064, 22.132], [5.517, 0.811, 23.234], [4.373, 9.561, 23.658], [6.812, 2.56, 23.603], [3.968, 9.584, 18.434], [8.968, 9.482, 17.944], [9.625, 6.059, 23.656], [1.514, 4.311, 21.648], [5.364, 2.611, 19.625], [8.181, 2.558, 22.133], [8.181, 6.059, 22.131], [4.371, 2.564, 23.66], [7.926, 7.69, 17.932], [2.723, 2.61, 19.958], [10.227, 8.234, 18.852], [9.292, 4.307, 21.848], [7.912, 2.461, 19.863], [2.931, 2.563, 22.131], [6.764, 0.81, 21.647], [7.663, 0.678, 17.71], [5.516, 4.312, 23.235], [9.223, 2.394, 18.36], [6.762, 4.312, 21.649], [6.756, 4.658, 17.666], [1.514, 0.813, 21.647], [9.292, 7.81, 21.844], [6.422, 7.886, 19.428], [9.54, 6.238, 14.643], [2.579, 5.954, 19.958], [6.461, 0.824, 19.514], [2.731, 6.662, 15.968], [4.043, 7.813, 21.845], [9.624, 9.558, 23.658], [1.359, 0.947, 19.598], [5.354, 6.298, 19.992], [1.065, 6.0, 15.059], [5.253, 8.247, 17.879], [1.693, 9.534, 14.304], [5.246, 7.862, 14.714], [1.2, 3.218, 16.52], [8.309, 7.126, 14.467], [10.02, 10.307, 16.404], [7.349, 0.577, 15.327], [0.872, 6.446, 17.342], [5.011, 5.566, 13.659], [7.896, 5.92, 19.914], [5.07, 5.785, 16.179], [9.866, 4.334, 18.155], [5.546, 6.328, 14.773], [7.733, 1.323, 16.398], [2.494, 8.118, 17.879], [1.192, 9.8, 12.873], [0.441, 0.694, 16.056], [7.104, 6.212, 15.037], [2.017, 3.497, 17.61], [4.992, 3.192, 16.425], [1.016, 4.06, 15.509], [2.104, 7.087, 17.056], [3.255, 9.507, 14.274], [2.087, 5.796, 13.44], [5.351, 4.524, 17.051]]}, "run_times": ["melt and quench of 2 cells with the learned potential PET-MAD, 64 runs (168 atoms): 2,124 to 6,098 s each on 4 vCPUs (AMD EPYC, Intel Xeon).", "r²SCAN relaxation, 128 runs (168 atoms): 118 to 1,279 s each on 16 vCPUs (AMD EPYC, Intel Xeon).", "HSE06 single point, 4 runs (168 atoms): 417 to 1,063 s each on 16 vCPUs (AMD EPYC, Intel Xeon)."]}